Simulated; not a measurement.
{"formula": "AgZnF3", "space_group": "R-3c", "property": "Seebeck coefficient against doping and temperature", "of": {"carriers": "electrons"}, "method": {"name": "Boltzmann equation at a constant relaxation time, on HSE06's bands with spin–orbit coupling, as our own script fitted them to its levels and r²SCAN's", "program": "The DFT code and BoltzTraP2 26.3.1", "known_error": "In our only tests with gaps over 1 eV in r²SCAN, on three oxides and TiCoSb, whose gaps reach 2.2 eV, it fell short of all 14 measured coefficients, typically by a third."}, "notes": ["BoltzTraP2 interpolated the bands from 88 k-points that symmetry leaves distinct, and misses further points near the edges by about 1 meV.", "Each mass is that of one parabolic band with as many electrons and the same conductivity or Seebeck coefficient.", "The values without an axis are for grains of all orientations side by side.", "While one sign of carrier conducts, the coefficient depends on how the relaxation time changes with energy, and not on its length. The second set of values has scattering in proportion to the density of states, which in doped crystals missed measurements by more, nearly always falling short, and sometimes had the wrong sign.", "The highest power factor is sought among the dopings of 10¹⁷ to 10²¹ per cm³ that give the coefficient the carriers' own sign, and leave the Fermi level within 0.5 eV of the gap.", "Doping only moves the Fermi level in the static crystal's bands, which is crude at 10²¹ per cm³. Phonon drag and polarons are left out, and whether the crystal can be so doped or so heated isn't calculated.", "The remaining notes are on the crystal's structure and ground state.", "r²SCAN puts Cu's and Ag's filled d levels too high, so such a compound's gap is typically 1 to 2 eV too narrow, and can close."], "caution": "Some of these results are doubtful; see the notes after them.", "values": {"net_doping_per_cm3": [1e+18, 1e+19, 1e+20, 1e+21], "seebeck_coefficient_microvolt_per_K": {"300 K": [-389, -199, -61, null], "600 K": [-478, -283, -113, null], "900 K": [-531, -335, -153, null]}, "seebeck_coefficient_with_scattering_by_density_of_states_microvolt_per_K": {"300 K": [-340, -158, -40, null], "600 K": [-431, -238, -80, null], "900 K": [-484, -288, -114, null]}, "seebeck_coefficient_by_axis_microvolt_per_K": {"a": {"300 K": [-389, -199, -61, null], "600 K": [-478, -283, -113, null], "900 K": [-531, -335, -153, null]}, "c": {"300 K": [-389, -199, -61, null], "600 K": [-478, -283, -113, null], "900 K": [-532, -335, -153, null]}}, "conductivity_over_relaxation_time_1e18_per_ohm_m_s": {"300 K": [0.063, 0.63, 6.1, null], "600 K": [0.062, 0.62, 6.1, null], "900 K": [0.061, 0.61, 6.0, null]}, "conductivity_over_relaxation_time_by_axis_1e18_per_ohm_m_s": {"a": {"300 K": [0.065, 0.65, 6.3, null], "600 K": [0.064, 0.64, 6.2, null], "900 K": [0.063, 0.63, 6.1, null]}, "c": {"300 K": [0.06, 0.59, 5.8, null], "600 K": [0.059, 0.59, 5.7, null], "900 K": [0.058, 0.58, 5.7, null]}}, "fermi_level_above_the_conduction_band_bottom_eV": {"300 K": [-0.05, 0.02, 0.17, null], "600 K": [-0.16, -0.03, 0.16, null], "900 K": [-0.28, -0.1, 0.14, null]}, "conductivity_mass_in_electron_masses": {"300 K": [0.45, 0.45, 0.46, null], "600 K": [0.45, 0.46, 0.47, null], "900 K": [0.46, 0.46, 0.47, null]}, "seebeck_mass_in_electron_masses": {"300 K": [0.44, 0.44, 0.45, null], "600 K": [0.44, 0.45, 0.45, null], "900 K": [0.45, 0.45, 0.45, null]}, "highest_power_factor_over_relaxation_time_1e10_W_per_m_K2_s": {"300 K": 2.8, "600 K": 7.8, "900 K": 14}, "doping_at_that_power_factor_per_cm3": {"300 K": 3e+19, "600 K": 7e+19, "900 K": 1e+20}, "seebeck_coefficient_at_that_power_factor_microvolt_per_K": {"300 K": -128, "600 K": -132, "900 K": -132}, "gap_of_these_bands_eV": 3.6}, "structure": {"cell": {"a": 5.628, "c": 13.583}, "sites": [["Ag", "6a", 0, 0, 0.25], ["Zn", "6b", 0, 0, 0], ["F", "18e", 0.4259, 0, 0.25]], "relaxed_in": "r²SCAN", "starting_structure": "a calculated one from the Alexandria database"}, "ground_state": {"method": "r²SCAN", "program": "dft", "energy_above_hull_meV_per_atom": 0, "magnetic_order": "none"}, "notes_on_the_results": {"notes": ["The bands are r²SCAN's, corrected by a fit to HSE06's own levels at 46 k-points. Near the edges the fit misses a point that is left out of it by about 1 meV, on average.", "The bands have a gap of 3.60 eV, against a gap of 2.05 eV in r²SCAN with spin–orbit coupling.", "Within 0.3 eV of their bottom, the conduction bands have minima at Γ (one valley).", "A null Seebeck coefficient at one doping is where the Fermi level would lie over 0.5 eV beyond the gap, which wasn't calculated.", "The remaining notes are on the crystal's structure and ground state.", "Learned potentials relaxed some other structures of this formula and put them higher, and DFT didn't calculate them, so one may still be lower."]}, "run_times": {"this_property": ["r²SCAN+SOC single point with band energies, 3 runs (10 atoms, 4×4×4 k-mesh): from 7 s (bands at 44 k-points) to 12 s (bands at 62 k-points) on 16 vCPUs (AMD EPYC), summing to 28 s.", "r²SCAN+SOC single point with band energies, 2 runs (10 atoms, 4×4×4 k-mesh): 12 s (bands at 6 k-points) and 19 s (bands at 4 k-points) on 4 vCPUs (Intel Xeon).", "Gaussian-process model of a hybrid's correction to the bands, 3 runs: 1 to 2 s each on 4 vCPUs (Intel Xeon), summing to 4 s.", "HSE06+SOC single point with band energies, 2 runs (10 atoms, 3×3×3 k-mesh, light settings): 49 s (bands at 22 k-points) and 64 s (bands at 18 k-points) on 16 vCPUs (AMD EPYC).", "BoltzTraP2, band interpolation and Boltzmann transport (10 atoms, 12 bands, 88 irreducible k-points): 6 s on 4 vCPUs (AMD EPYC).", "BoltzTraP2, band interpolation and search for valleys (10 atoms, 12 bands, 88 irreducible k-points): 3 s on 4 vCPUs (Intel Xeon).", "Together these used 41 vCPU-minutes."]}}